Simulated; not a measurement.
{"formula": "MoTe4Br", "space_group": "P-1", "property": "electric field gradients and quadrupole couplings", "method": {"name": "r²SCAN+rVV10", "program": "dft", "known_error": "In our tests on 74 crystals, 83 quadrupole couplings of various elements lay typically 10% from the measured ones, and within 25% four times in five, though small ones can be far off."}, "notes": ["The gradients are for atoms at rest. Vzz is the tensor's principal value of largest size. A coupling is the size of eQVzz/h, for the isotope's tabulated quadrupole moment Q (Stone, IAEA, INDC(NDS)-0833, 2021). A site's number counts its element's sites in the structure's order.", "Spin–orbit coupling is left out, which can move the gradients at and beside Te. In our tests it moved some heavy elements' by next to nothing, and Bi's in Bi₂Se₃ by over half.", "The remaining notes are on the crystal's structure and ground state.", "Without spin–orbit coupling, a narrow gap in r²SCAN+rVV10 of a compound of Sb, Te, Hg or Tl can be too wide as well as too narrow."], "caution": "Some of these results are doubtful; see the notes after them.", "values": {"sites": {"Mo": {"Vzz_1e21_V_per_m2": -0.76, "asymmetry": 0.25, "isotope": "95Mo", "quadrupole_coupling_size_MHz": 0.404, "highest_NQR_line_MHz": 0.12}, "Te1": {"Vzz_1e21_V_per_m2": 23.3, "asymmetry": 0.16}, "Te2": {"Vzz_1e21_V_per_m2": 61.3, "asymmetry": 0.05}, "Te3": {"Vzz_1e21_V_per_m2": 42.6, "asymmetry": 0.11}, "Te4": {"Vzz_1e21_V_per_m2": 30.8, "asymmetry": 0.14}, "Br": {"Vzz_1e21_V_per_m2": 17.6, "asymmetry": 0.93, "Vzz_axis": "towards a neighbouring Te", "isotope": "79Br", "quadrupole_coupling_size_MHz": 131, "highest_NQR_line_MHz": 74.4}}}, "structure": {"cell": {"a": 6.848, "b": 7.882, "c": 7.962, "alpha": 112.76, "beta": 102.87, "gamma": 101.44}, "sites": [["Mo", "2i", 0.2177, 0.5001, 0.4985], ["Te", "2i", 0.0354, 0.3851, 0.7283], ["Te", "2i", 0.1214, 0.8311, 0.6748], ["Te", "2i", 0.3895, 0.3578, 0.1906], ["Te", "2i", 0.4611, 0.2625, 0.5646], ["Br", "2i", 0.2561, 0.901, 0.083]], "relaxed_in": "r²SCAN+rVV10", "starting_structure": "a calculated one from the Materials Project"}, "ground_state": {"method": "r²SCAN+rVV10", "program": "dft", "energy_above_hull_meV_per_atom": 0, "magnetic_order": "none"}, "notes_on_the_results": {"notes": ["By Löwdin's projections, Br's p orbital along the axis of Vzz holds 1.71 electrons, and the two across it 1.89 each on average. These counts move charge from anions to cations, so they compare only between sites with like neighbours, and to about 0.03 electron. In our tests an imbalance of under 0.2 electron followed the gradient poorly.", "Where the asymmetry is near 1, Vzz's sign and axis say little."]}, "run_times": {"this_property": ["r²SCAN+rVV10 single point with electric field gradients (12 atoms, 120 k-points): 18 s on 16 vCPUs (AMD EPYC).", "r²SCAN+rVV10 single point (12 atoms, 120 k-points): 23 s on 16 vCPUs (AMD EPYC).", "Together these used 11 vCPU-minutes."]}}